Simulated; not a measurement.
{"formula": "C4H8N4", "space_group": "P2_1/c", "property": "effective masses", "method": {"name": "r²SCAN+rVV10 without spin–orbit coupling or phonons, as the bare bands' conductivity masses, averaged over each edge's carriers at 300 K", "program": "The DFT code and BoltzTraP2 26.3.1"}, "notes": ["A carrier's mass is the harmonic mean over directions.", "The distance to the next band is the least at one k-point, among the states within 0.1 eV of the edge.", "Coordinates of k are in the reciprocal axes of the conventional cell.", "The remaining notes are on the crystal's structure and ground state.", "In a crystal of molecules, the gap in r²SCAN+rVV10 was typically 35 to 45% narrower than by G₀W₀ in our tests."], "caution": "Some of these results are doubtful; see the notes after them.", "structure": {"cell": {"a": 5.713, "b": 7.527, "c": 12.402, "beta": 94.49}, "sites": [["C", "4e", 0.0365, 0.0884, 0.2237], ["C", "4e", 0.1555, 0.6524, 0.4308], ["C", "4e", 0.2115, 0.7236, 0.5407], ["C", "4e", 0.2331, 0.0718, 0.3077], ["H", "4e", 0.0665, 0.6999, 0.5911], ["H", "4e", 0.1689, 0.0203, 0.3819], ["H", "4e", 0.2401, 0.6327, 0.0395], ["H", "4e", 0.2727, 0.1316, 0.6504], ["H", "4e", 0.3147, 0.2007, 0.3253], ["H", "4e", 0.3891, 0.1867, 0.0991], ["H", "4e", 0.3682, -0.017, 0.2804], ["H", "4e", 0.3704, 0.6592, 0.576], ["N", "4e", 0.0555, 0.1721, 0.127], ["N", "4e", 0.1758, 0.5225, 0.2746], ["N", "4e", 0.2458, 0.2307, 0.5937], ["N", "4e", 0.2973, 0.5622, 0.3727]], "relaxed_in": "r²SCAN+rVV10", "starting_structure": "a measured one from the Crystallography Open Database"}, "values": {"electron_mass_mₑ": 2.3, "electron_masses_by_direction_mₑ": {"at 15° from [101]": 1.6, "along b": 2.3, "at 26° from [10−1]": 3.7}, "electron_density_of_states_mass_mₑ": 2.3, "effective_density_of_conduction_states_at_300_K_per_cm3": 8.5e+19, "conduction_bottom_at": "zone-boundary point k = (0.5, 0, 0)", "distance_to_the_next_conduction_band_eV": 0.04, "hole_mass_mₑ": 6.0, "hole_masses_by_direction_mₑ": {"normal to the bc plane": 3.6, "along b": 6.5, "along c": 15}, "hole_density_of_states_mass_mₑ": 7.5, "effective_density_of_valence_states_at_300_K_per_cm3": 5.2e+20, "valence_top_at": "near k = (0.4, 0, −0.42)", "distance_to_the_next_valence_band_eV": 0.0}, "ground_state": {"method": "r²SCAN+rVV10", "program": "dft", "energy_above_hull_meV_per_atom": 200, "magnetic_order": "none"}, "notes_on_the_results": {"notes": ["HSE06 puts the valence top at zone-boundary point k = (0.5, 0, 0), so the holes' masses may differ from these.", "The remaining notes are on the crystal's structure and ground state.", "Its volume ends 8% smaller than in the measured structure from which it began. The calculation leaves out thermal and zero-point expansion."], "on_the_method": {"known_error": "We have no test on crystals of molecules or on bands as narrow as its holes', whose masses depend strongly on the functional, and whose real carriers often hop as small polarons."}}, "run_times": {"this_property": ["r²SCAN+rVV10 single point with band energies, 7 runs (64 atoms, 16 k-points): from 10 s (bands at 1 k-point) to 89 s (bands at 320 k-points) on 16 vCPUs (Intel Xeon), summing to 4.6 min.", "BoltzTraP2, band interpolation and Boltzmann transport (64 atoms, 13 bands, 485 irreducible k-points): 13 s on 4 vCPUs (AMD EPYC).", "Together these used 75 vCPU-minutes."]}}